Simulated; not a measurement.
{"formula": "PbYCuSe3", "space_group": "Cmcm", "property": "refractive index and optical absorption", "method": {"name": "r²SCAN by independent particles, moved to HSE06's gap, without excitons, local fields, phonons or spin–orbit coupling", "program": "dft", "known_error": "In our tests on 54 crystals with direct gaps over 1.2 eV, it missed the refractive index measured below the gap by 3% on average, while Abbe numbers were about a quarter too high, and absorption near the edge was often only half the measured."}, "notes": ["If p, d or f levels of Pb form a band edge, spin–orbit coupling mixes them, which can brighten a weak or forbidden transition, though not one that parity forbids, and can shrink the spread between polarisations.", "The onsets share the error of HSE06's gap. In our tests on 56 compounds of Tl, Pb or Bi, HSE06 without spin–orbit coupling missed the measured gap by 0.5 eV on average, and was usually too wide.", "Coordinates of k are in the reciprocal axes of the conventional cell.", "The remaining notes are on the crystal's structure and ground state.", "r²SCAN puts Cu's and Ag's filled d levels too high, so such a compound's gap is typically 0.6 to 1.1 eV too narrow, and can close.", "With spin–orbit coupling a gap in r²SCAN is usually too narrow, so it needn't be nearer the real one than the gap without."], "caution": "Some of these results are doubtful; see the notes after them.", "values": {"refractive_index_at_long_wavelengths": 3.03, "electronic_permittivity": 9.18, "refractive_index_at_589_nm": 3.48, "refractive_index_at_589_nm_by_polarisation": {"along a": 3.65, "along b": 3.41, "along c": 3.38}, "birefringence_at_long_wavelengths": 0.162, "birefringence_at_589_nm": 0.269, "abbe_number": null, "onset_of_direct_absorption_at_1_per_μm_eV": 2.23, "onset_above_band_gap_eV": 0.2, "onset_of_direct_absorption_at_10_per_μm_eV": 2.79, "direct_absorption_at_589_nm_per_μm": 0, "efficiency_of_an_ideal_solar_cell_0.5_μm_thick_by_direct_absorption_percent": 15.9}, "structure": {"cell": {"a": 4.054, "b": 13.547, "c": 10.615}, "sites": [["Pb", "4c", 0, 0.2425, 0.25], ["Y", "4a", 0, 0, 0], ["Cu", "4c", 0, 0.5301, 0.25], ["Se", "4c", 0, 0.9211, 0.25], ["Se", "8f", 0, 0.3603, 0.5674]], "relaxed_in": "r²SCAN", "starting_structure": "a calculated one, made by putting other elements into a structure from the Materials Project or the Crystallography Open Database and relaxing it with the learned potential PET-OMat"}, "ground_state": {"method": "r²SCAN", "program": "dft", "energy_above_hull_meV_per_atom": 0, "magnetic_order": "none"}, "notes_on_the_results": {"notes": ["Every transition is moved up by 0.54 eV, which makes the least direct gap 2.16 eV, as in HSE06. The band gap in HSE06 is 2.03 eV, and without phonons nothing is absorbed between the two.", "The transition across r²SCAN's least direct gap, at the zone-boundary point k = (0, 1, 0), is weak: its Kane energy 2|p|²/m is 0.73 eV, as a mean over polarisations (2.2 along a, 0.00 along b and 0.00 along c). The first transition at that point whose mean Kane energy is 1 eV or more lies 0.66 eV higher.", "Some polarisation reaches 1 per μm at 2.17 eV, and at 2.47 eV all of them do, a spread of 0.31 eV. By axis, it is first reached at 2.17 eV along a, 2.47 eV along b and 2.35 eV along c.", "Up to 9 eV, the mean ε₂, smoothed by 0.1 eV, has peaks of 18 at 3.7 eV, 12 at 5.0 eV and 4.7 at 8.5 eV.", "The mean index rises by 0.4980 from 656 to 486 nm, for an Abbe number of 5.0, which doesn't count, since the crystal absorbs at or near those wavelengths.", "Sunlight (AM1.5G) offers 13.9 mA/cm² above the band gap of 2.03 eV, of which a film 500 nm thick on a mirror, with no reflection at its front, absorbs 10.0 by direct transitions. With only the radiative loss of a perfect absorber with that gap, a film's efficiency would be 15.9%.", "Spin–orbit coupling, which is left out, narrows the least direct gap by 0.25 eV, and may move the onsets by as much. The absorption at 589 nm could then be much stronger. A solar cell's efficiency could be far from this one."]}, "run_times": {"this_property": ["HSE06 single point with band energies (12 atoms, 81 k-points, bands at 9 k-points): 76 s on 16 vCPUs (Intel Xeon).", "r²SCAN single point with independent-particle optics (12 atoms, 81 k-points, 156 bands, k·p interpolation between the k-points): 2.1 min on 4 vCPUs (Intel Xeon).", "r²SCAN single point with independent-particle optics (12 atoms, 81 k-points, 1 k-point for the optics, 32 empty bands): 45 s on 4 vCPUs (Intel Xeon).", "Together these used 32 vCPU-minutes."]}}